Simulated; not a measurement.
{"step": "Ru(dmbd)* → Ru(CH3C(CH)C(CH2)CH3)* + H*", "covered_by": "Si*, 14 in the cell, or 14.4 a nm²", "abbreviations": {"dmbd": "2,3-dimethylbutadiene, C6H10"}, "face": "CsCl-type RuSi(110)", "about": "Part of a network of reactions for the thermal atomic layer deposition of RuSi on itself. The slab was cut from the crystal at rev-vdW-DF2's lattice (a = 2.931 Å), and is 6.3 Å thick, with its lowest 50% of atoms held and Ru and Si outermost. In rev-vdW-DF2 it had the lowest surface energy of 8 endings of 5 low-index faces that aren't polar, each in its smallest cell, at chemical potentials midway between those of the film's equilibria with its two neighbouring solids. In rev-vdW-DF2's tests of this slab with Cl, CO and an adatom, a finer k-mesh than the energies' moved an energy of adsorption by up to 0.03 eV (1.5%), a wider cell (where the site was the same) by 0.02 eV (1.1%), and more held layers by 0.04 eV (2.2%), where the percentages are of those energies' mean size. The film is taken to be this form of the crystal, though it may grow in another, or be amorphous.", "method": "Plane-wave PAW DFT in our DFT code. rev-vdW-DF2 made the structures and vibrations, from starts that learned potentials proposed, and r²SCAN+rVV10, optB88-vdW and RPBE are single points on those structures. optB88-vdW is close kin to rev-vdW-DF2, so their agreement shows little. RPBE has no dispersion, so it binds large fragments too weakly, to the slab and to each other. A star marks what is adsorbed. Energies are electronic, with no zero-point energy unless they say so. PET-MAD ran with D3 dispersion. The slab is Ru32Si32, with its lowest 32 atoms held, in a cell of 0.97 nm² by 27.5 Å, with a dipole correction. Its k-mesh is 2×2 shifted for structures and 3×3 for energies, which are extrapolated from a Gaussian smearing of 0.2 eV. Each energy had a search for lower electronic states. rev-vdW-DF2's also tested for a magnet, and the other methods have spin only where it found one. In a bond or a structure the slab's atoms are marked (s) and the layer's (l), and z is from the slab's highest atom under the layer alone. Atoms count as bonded within 1.22 times the sum of their covalent radii plus 0.1 Å, and hollows of different stacking aren't told apart. Wavenumbers are with the slab held still, so by the reduced mass the stretch of a bond to one of its atoms is too low, by up to about half where that atom is much the lighter. The layer is held still too, so the stretch of a heavy atom's bond to one of its light atoms can be several times too low. The layer serves as the surface. Its atoms stay near their places in the lowest arrangement found in which all touch the slab, and none of the slab's moves by over about 1.8 Å. Each energy is taken against that layer alone. Whatever the equation names is added to the whole layer. Whether such a layer would form, or last at a process's temperature, isn't tested here. Each reactant and product is at its lowest found, in a cell of its own with the whole layer.", "the_layer_alone_in_rev-vdW-DF2": {"copies_by_their_bonds": {"Si to 1 Ru and 1 Si": 10, "Si to 2 Ru and 1 Si": 4}, "contacts_of_bonding_length_between_copies": {"Si–Si": 22}}, "search": "The learned potential PET-MAD began 18 scans and 40 guesses with the bonds half made, and refined the lowest. DFT tried 2 of its lowest paths, and a lower one may exist. Moves between sites are taken to be faster than the step.", "known_errors": ["Against 15 barriers of small molecules on Ru, Rh, Ir and NiAl, derived from measurements (three are those of functionals that match molecular beams, one of them RPBE), the mean absolute error was 0.41 eV (46% of the mean size) in rev-vdW-DF2, 0.50 (55%) in r²SCAN+rVV10, 0.35 (39%) in optB88-vdW and 0.16 (18%) in RPBE. On average rev-vdW-DF2 put the 7 from the gas 0.56 eV (77%) too low, the 5 splittings on the surface 0.29 eV (31%) too low and the 3 recombinations 0.28 eV (22%) too high. In rev-vdW-DF2, 29 differences between them of over 0.2 eV (0.87 on average) were 58% off, and 86% had the right sign. So rev-vdW-DF2 missed our pass mark (0.2 eV and 25%, with differences under 50% off and 85% right in sign). RPBE met it. Trends between faces are barely tested. No measured case had a halogen, a precursor or a large ligand, or was on Mo or a silicide.", "In all 26 whole reactions that were checked against tabulated enthalpies (of metal halides, carbonyls and RuO₄), all four methods put the way from the gaseous precursor to the film too far uphill, by a mean 1.6 to 1.9 eV a molecule (47% to 57% of the mean size). Their spread doesn't show this error, and how it's shared among the steps is unknown.", "That check is of clean faces. Among spectators only two values were checked, water's binding among O on Ru and CO's barrier to burning among O on Rh (with 0.44 of a layer, against the measured 0.5), and the mean absolute error was 0.18 eV (20% of the mean size) in rev-vdW-DF2, 0.33 (37%) in r²SCAN+rVV10, 0.18 (21%) in optB88-vdW and 0.27 (30%) in RPBE. These are too few for a pass.", "A lower arrangement may exist. A fragment that is no step's reactant has seldom had such a start.", "Of 161 random states and tops on covered faces, a search twice as long from another seed found one lower by over 0.1 eV for 29 (18%), by 1.12 eV at most, and only a higher one for 25. It found one for 1 of the 2 that had none.", "In 14 random cases with no spin in the narrower cells, VASP's r²SCAN+rVV10 gave the saddles' heights over their two ends within 0.008 eV of this program's on average (1.0% of their mean size), and 0.04 eV at worst."], "outcome": "The top is a saddle that was converged on DFT's forces, with a negative curvature along its mode. DFT relaxations from its two sides gave the structures before and after it. Those could stop at 0.05 eV/Å, so either may be a shelf and no true minimum.", "top_above_the_reactants_eV": {"covered": {"r²SCAN+rVV10": 1.92, "optB88-vdW": 2.06, "RPBE": 1.99}, "clean": {"rev-vdW-DF2": 1.06, "r²SCAN+rVV10": 1.11, "optB88-vdW": 1.21, "RPBE": 1.26}}, "top_above_the_products_eV": {"covered": {"r²SCAN+rVV10": 1.39, "optB88-vdW": 1.59, "RPBE": 1.49}, "clean": {"rev-vdW-DF2": 0.46, "r²SCAN+rVV10": 0.45, "optB88-vdW": 0.49, "RPBE": 0.46}}, "reaction_energy_eV": {"covered": {"rev-vdW-DF2": 0.51, "r²SCAN+rVV10": 0.54, "optB88-vdW": 0.47, "RPBE": 0.5, "range": "0.07 eV, 14% of their mean size (0.07 eV without RPBE)", "signs": "agree"}, "clean": {"rev-vdW-DF2": 0.6, "r²SCAN+rVV10": 0.66, "optB88-vdW": 0.72, "RPBE": 0.8}}, "rise_of_the_top_from_the_clean_face_eV": {"r²SCAN+rVV10": -0.39, "optB88-vdW": -0.39, "RPBE": -0.57, "signs": "agree"}, "rates": {"about": "By transition-state theory, at kT/h over the highest in free energy of the top and the two sides, with no tunnelling, diffusion or count of equivalent paths. Where two fragments meet, a constant is per site, and is to be multiplied by both coverages. The adsorbate's atoms vibrate harmonically on a rigid slab, with imaginary modes and those under 50 cm⁻¹ raised to that, which understates the entropy of what is loosely bound. They leave out the layer's own vibrations and the entropy of its arrangements.", "°C": [200, 300, 400], "forward": {"rev-vdW-DF2_zero_point_change_to_the_top_eV": -0.14, "rev-vdW-DF2_prefactor_over_the_top_at_300_°C_per_s": "2.7e+12", "log10_rate_constant_per_s": {"rev-vdW-DF2": [-6.7, -3.3, -1.0], "r²SCAN+rVV10": [-6.6, -3.2, -0.9], "optB88-vdW": [-8.0, -4.4, -1.9], "RPBE": [-7.3, -3.8, -1.3], "range": [1.4, 1.2, 1.0], "range_without_RPBE": [1.4, 1.2, 1.0]}}, "backward": {"rev-vdW-DF2_zero_point_change_to_the_top_eV": -0.03, "rev-vdW-DF2_prefactor_over_the_top_at_300_°C_per_s": "3.6e+12", "log10_rate_constant_per_s": {"rev-vdW-DF2": [-2.2, 0.4, 2.2], "r²SCAN+rVV10": [-1.9, 0.7, 2.4], "optB88-vdW": [-4.1, -1.1, 0.9], "RPBE": [-3.0, -0.2, 1.7], "range": [2.2, 1.8, 1.5], "range_without_RPBE": [2.2, 1.8, 1.5]}}}, "in_rev-vdW-DF2": {"apart": {"Ru(dmbd)*": "Ru to 4 Si", "Ru(CH3C(CH)C(CH2)CH3)*": "Ru to 6 Si; C to 1 Si", "H*": "H to 1 Si"}, "along_the_path": {"before": {"eV_against_the_top_on_the_structures_mesh": -1.41, "parting_C2–H3_Å": 1.1, "bonded": "Ru to 1 Ru and 4 Si; C to 1 Si"}, "top": {"eV_against_the_top_on_the_structures_mesh": 0.0, "parting_C2–H3_Å": 1.57, "bonded": "Ru to 4 Si; C to 1 Si"}, "after": {"eV_against_the_top_on_the_structures_mesh": -0.71, "parting_C2–H3_Å": 3.6, "bonded": "Ru to 4 Si; C to 1 Si"}}, "at_the_top": {"bonds_to_the_slab_Å": {"Ru1–Si(l)": [2.38, 2.38, 2.42, 2.42], "C2–Si(l)": [1.91]}, "own_bonds_Å": {"Ru1–C2": 2.22, "Ru1–H3": 1.66, "Ru1–C5": 2.21, "C2–C5": 1.48, "C5–C6": 1.5, "Ru1–C10": 2.26, "C5–C10": 1.44, "Ru1–C11": 2.26, "C10–C11": 1.43, "C10–C14": 1.51}, "bader_charge_e": -1.08, "bader_charges_e": {"Ru1": -0.28, "C2": -0.73, "C5": -0.08, "C6": 0.03, "C10": -0.07, "C11": -0.14, "C14": 0.03}, "work_function_eV": {"the_layer_alone": 4.31, "with_it": 3.61}, "wavenumbers_cm-1": "847i 64 87 118 143 155 163 178 183 221 250 325 341 410 449 459 529 558 601 669 713 847 894 906 961 978 988 1008 1013 1068 1145 1199 1309 1355 1357 1364 1412 1424 1439 1443 1459 1892 2924 2930 2961 2982 2989 3015 3021 3030 3100", "structure_Å": "Ru1 0.00 0.00 3.52; C2 -0.30 1.68 4.94; H3 1.00 1.06 4.31; H4 0.45 2.08 5.64; C5 -1.16 0.53 5.33; C6 -2.64 0.75 5.47; H7 -3.24 -0.12 5.17; H8 -2.96 1.62 4.88; H9 -2.87 0.97 6.53; C10 -0.55 -0.76 5.58; C11 0.86 -0.90 5.40; H12 1.56 -0.17 5.81; H13 1.26 -1.92 5.37; C14 -1.39 -1.97 5.86; H15 -0.83 -2.89 5.63; H16 -2.33 -1.99 5.29; H17 -1.66 -2.00 6.94; Si(l) 0.06 -1.87 2.04; Si(l) -2.01 -0.49 2.27; Si(l) 1.55 0.74 1.88; Si(l) -0.62 2.31 3.18"}}, "notes": ["Ru(CH3C(CH)C(CH2)CH3)* is bound differently on the clean face (Ru to 2 Ru and 2 Si; C to 1 Ru), so the two faces' values are of unlike states."], "doubts": ["Some of these results are doubtful; see the notes after them."], "notes_on_the_results": {"doubts": ["Ru(CH3C(CH)C(CH2)CH3)* moves distant atoms of the slab or the layer by up to 1.06 Å, so its energy may include a change of the face itself.", "In rev-vdW-DF2 1 of 4 starts of Ru(CH3C(CH)C(CH2)CH3)* didn't stay as they were. The lowest of those moved an atom of the surface by 2.0 Å, 0.40 eV above the given state.", "H* moves distant atoms of the slab or the layer by up to 1.03 Å, so its energy may include a change of the face itself.", "The top moves an atom of the slab or the layer by 1.39 Å, so it doesn't simply lie on the face as that was cut."]}, "run_times": ["a search for a fragment's layers with the learned potential PET-MAD (84 atoms): 1,604 s on 16 vCPUs (AMD EPYC).", "anneals by molecular dynamics, and relaxations with a learned potential, and not DFT (78 atoms): 102 s on one shared H100.", "relaxations with a learned potential, and not DFT (78 atoms): 2 s on one shared H100.", "rev-vdW-DF2 relaxation of a slab in our DFT code, 5 runs (78 atoms): 53 to 91 s each on 16 vCPUs (AMD EPYC, Intel Xeon).", "rev-vdW-DF2 single point on a slab in our DFT code, with a search for lower electronic states, 4 runs (78 to 95 atoms): 35 to 262 s each on 16 vCPUs (AMD EPYC, Intel Xeon).", "a search for a fragment's poses with the learned potential PET-MAD (95 atoms): 884 s on 16 vCPUs (AMD EPYC).", "a search for a step's saddles with the learned potential PET-MAD, 2 runs (95 atoms): 1,332 to 1,978 s each on 16 vCPUs (AMD EPYC).", "rev-vdW-DF2 search for a saddle and its ends in our DFT code, with the learned potential PET-MAD choosing the steps (95 atoms): 653 s on 16 vCPUs (AMD EPYC).", "r²SCAN+rVV10 single point on a slab in our DFT code, with a search for lower electronic states, 2 runs (78 to 95 atoms): 134 to 135 s each on 16 vCPUs (AMD EPYC, Intel Xeon).", "optB88-vdW single point on a slab in our DFT code, with a search for lower electronic states, 2 runs (78 to 95 atoms): 30 to 41 s each on 16 vCPUs (AMD EPYC).", "RPBE single point on a slab in our DFT code, with a search for lower electronic states, 2 runs (78 to 95 atoms): 29 to 86 s each on 16 vCPUs (AMD EPYC, Intel Xeon).", "rev-vdW-DF2 force constants of an adsorbate by finite differences in our DFT code, 3 runs (95 atoms): 389 to 1,558 s each on 16 vCPUs (AMD EPYC, Intel Xeon)."]}